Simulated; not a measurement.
{"property": "core-level binding energies and their shifts (XPS)", "surface": "bare cubic TaN(100), distorted", "species": "ZrCp(NMe2)3 ((cyclopentadienyl)tris(dimethylamido)zirconium), adsorbed whole. Its Zr is bonded to 1 N of the surface; 3 of its N are each bonded to 1 Ta of the surface.", "structure_from": "r²SCAN+rVV10 in our DFT code relaxed it, after a search with a learned potential. It's the lowest structure found in which the adsorbate stays whole, and its reactions, which may lead lower, weren't searched for. In that functional it lies at -3.92 eV from the clean slab and the free adsorbate.", "series": ["Core levels after adsorption of compounds of Zr on bare cubic TaN(100), distorted, changing the ligands"], "slab": "The slab was cut from the bulk crystal, with 3 atomic layers. The lowest is held at the bulk's places. The best arrangements from annealing with the learned potential PET-MAD-S were at most 0.01 eV lower in DFT. Here its cell has 48 Ta, 51 N, Zr, 11 C and 23 H in all, on 1.54 nm², which makes 0.65 of the added species per nm². Real cubic TaN has vacancies. This perfect, thin slab distorts, which lifts one top N in four and lowers the energy by about 0.17 eV for each top Ta. That pattern is this cell's, not a measured one, and an adsorbate can change it. The clean face is metastable, as a rearranged form of a slab of 64 atoms lies about 0.9 eV lower in r²SCAN+rVV10.", "definition": "A binding energy is the energy that takes one electron out of that atom's core shell, with the other electrons relaxed and the nuclei held, as in the main line of an X-ray photoelectron spectrum (XPS). It counts from the Fermi level. For a shift from a gas, the clean face's work function is added. A shift is this line less the other, so that a positive one is a higher binding energy. Its initial-state part is the change in the depth of the shell's Kohn–Sham level without a hole, and its final-state part is the rest, which is negative where the hole is better screened. Satellites, multiplets and vibrations are left out.", "method": "Plane-wave PAW DFT in VASP 6.6.1, in r²SCAN, RPBE and PBEsol, all on that one structure, with a cutoff of 450 eV, real-space projectors, Gaussian smearing of 0.15 eV, a Γ-centred 3×3 mesh, and the Coulomb kernel cut off across the vacuum. The PAW files are Ta_pv, N_GW, Zr_sv, C and H. Each energy is the difference of two self-consistent total energies, with and without the hole (ΔSCF). The hole is spherical and has no spin, and the rest of the core is frozen. The runs have no spin. The electron goes to the Fermi level. Our own classical correction, for a charge and its mirror image with the calculated dipole, takes out the repulsion of the hole's periodic images. Charges are Bader's, from critic2, and count the hole's own. They're only a rough guide to a shift, since a hole makes its atom's basin swell, and the border between two atoms of one element moves easily. So a species' gain of Bader electrons overstates what the hole draws from the slab, most of all where its atom is bonded to the surface. A bond here is a distance within about 0.4 Å of the sum of two covalent radii.", "scale": "The calculation gives only differences, so each functional is made to match one measured line of each element, which no shift depends on: Zr 3d5/2 at 178.8 eV from the Fermi level in zirconium (as given by the X-Ray Data Booklet); N 1s at 405.52 eV in NH3 gas (as given by Jana and Herbert, 2023); C 1s at 290.84 eV in CH4 gas (as given by Wang and Chong, 2025); Ta 4f7/2 at 21.6 eV from the Fermi level in tantalum (as given by the X-Ray Data Booklet).", "known_errors": "Our lab check was on faces of metals, clean and with atoms or small molecules. r²SCAN missed 19 measured shifts of the substrate's own top atoms by 0.07 eV on average, or 20% of their mean size (RPBE by 0.06 eV and PBEsol by 0.06 eV), and by 0.1 at most, and had the right sign in 15 of the 15 of 0.2 eV or more. It missed 34 binding energies by 0.20 eV on average, or 0.05% (RPBE by 0.26 eV and PBEsol by 0.27 eV), and by 0.7 at most. In a change of those from one species or surface to another it missed by 0.29 eV, or 23% of the changes' mean size. That met our own marks. It had no case like this one, with such a species on this sort of substrate, so these values' errors may be larger. A transition metal's own line in a compound is less sure: r²SCAN missed 6 measured shifts of Ti, Cr, Fe and Co between gases by 0.45 eV on average, or 18% (HSE06 by 0.30 eV). The scale of Zr and Ta is set in a metallic crystal, and carries over to other materials less well. On such scales r²SCAN's binding energies of gases were off from measurements by -0.1 to +0.1 eV for Sn, -1.2 to -0.3 eV for Ti, -1.1 to -0.3 eV for Cr, +0.3 to +0.4 eV for Fe and +0.2 to +0.9 eV for Co (at most 0.3%), and no other element was tested. A distance between such a line and another element's has that error too, and shifts between like compounds should be surer. On the molecules by which we chose the PAW files, r²SCAN's shifts differed on average from those of all-electron PySCF, whose whole core relaxes, by 0.05 eV for Zr (2%; 4 molecules; 0.05 eV in the final-state part alone), 0.04 eV for N (1%; 8 molecules; 0.02 eV in the final-state part alone), 0.05 eV for C (1%; 10 molecules; 0.03 eV in the final-state part alone) and 0.19 eV for Ta (6%; 3 molecules; 0.07 eV in the final-state part alone). In tests on Al, Cu or Ru, a line moved by 0.02 eV on average and 0.07 at most with the holes twice as far apart, at the same coverage (6 holes, in PBEsol); by 0.01 eV on average and 0.02 at most with a finer k-mesh (6 holes, in PBEsol); by 0.04 eV on average and 0.14 at most with a cutoff of 600 eV and exact projectors (6 holes, in r²SCAN). At the top of a tall species the holes' distance moved one by 0.11 eV. No thicker slab of a metal was tested. No shift of a surface species from a free molecule was checked against measurements, and such a one also has the error of the face's vacuum level. The lines are for this coverage, and include the field of the species in the other cells. In three PBEsol tests outside metals, a quarter of the coverage moved a line by 0.14 to 0.37 eV, or 14 to 27% of the species' change to the vacuum level. A line also depends on its structure: bonds 0.02 Å shorter moved one molecule's Hf 4f by 0.22 eV.", "substrate": {"about": "Its own lines are of a hole in a supercell of 128 atoms of the bulk crystal, at the slab's calculated lattice. The scales' crystals have lattices of their own, so even a pure metal's line can differ a little from the one that sets its scale.", "doubt": "Ta's levels in the clean slab's middle lie 0.8 eV higher than the bulk's, from the Fermi level in r²SCAN. So the slab is probably too thin, or too distorted, and its lines and shifts may be off by as much.", "binding_energy_eV": {"Ta 4f7/2": {"r²SCAN": 24.02, "RPBE": 23.92, "PBEsol": 23.89}, "N 1s": {"r²SCAN": 398.42, "RPBE": 398.45, "PBEsol": 398.64}}, "clean_face's_work_function_eV": {"r²SCAN": 3.28, "RPBE": 3.18, "PBEsol": 3.49}, "work_function_with_the_species_in_r²SCAN_eV": 2.56}, "lines": [{"line": "Zr 3d5/2", "atom": "Zr1", "which_is": "Zr in ZrCp(NMe2)3, bonded to 3 N and 5 C, and to N of the surface", "atoms_like_it_with_itself": 1, "bond_lengths_ang": {"N": [2.19, 2.38, 2.4], "C": [2.55, 2.61, 2.62, 2.69, 2.7], "surface N": [2.11]}, "height_over_the_clean_face's_outermost_heavy_atom_ang": 2.3, "binding_energy_eV": {"r²SCAN": 180.54, "RPBE": 180.44, "PBEsol": 180.4}, "shifts": [{"from": "free ZrCp(NMe2)3's Zr bonded to 3 N and 5 C", "eV": {"r²SCAN": -1.64, "RPBE": -1.64, "PBEsol": -1.3}, "initial-state_part_in_r²SCAN_eV": 1.63, "final-state_part_in_r²SCAN_eV": -3.27}], "in_r²SCAN": {"bader_charge_without_and_with_the_hole_e": [2.2, 1.81], "species'_gain_of_bader_electrons_with_the_hole": 1.22, "correction_for_the_hole's_images_already_included_eV": 0.0}}, {"line": "N 1s", "atom": "N2", "which_is": "N in ZrCp(NMe2)3, bonded to 2 C and Zr, and to Ta of the surface", "atoms_like_it_with_itself": 2, "bond_lengths_ang": {"C": [1.47, 1.47], "Zr": [2.4], "surface Ta": [2.31]}, "height_over_the_clean_face's_outermost_heavy_atom_ang": 1.8, "binding_energy_eV": {"r²SCAN": 399.1, "RPBE": 399.05, "PBEsol": 399.15}, "shifts": [{"from": "the substrate's own line", "eV": {"r²SCAN": 0.68, "RPBE": 0.6, "PBEsol": 0.52}, "initial-state_part_in_r²SCAN_eV": -0.4, "final-state_part_in_r²SCAN_eV": 1.08}, {"from": "free ZrCp(NMe2)3's N bonded to 2 C and Zr (the mean of 3 such atoms, at 402.79 eV in r²SCAN, which lie from 402.59 to 402.92)", "eV": {"r²SCAN": -0.41, "RPBE": -0.51, "PBEsol": -0.35}, "initial-state_part_in_r²SCAN_eV": 1.52, "final-state_part_in_r²SCAN_eV": -1.93}], "in_r²SCAN": {"bader_charge_without_and_with_the_hole_e": [-1.26, -1.2], "species'_gain_of_bader_electrons_with_the_hole": 0.66, "correction_for_the_hole's_images_already_included_eV": -0.01}}, {"line": "N 1s", "atom": "N3", "which_is": "N in ZrCp(NMe2)3, bonded to 2 C and Zr, and to Ta of the surface", "atoms_like_it_with_itself": 1, "bond_lengths_ang": {"C": [1.47, 1.47], "Zr": [2.19], "surface Ta": [2.31]}, "height_over_the_clean_face's_outermost_heavy_atom_ang": 1.7, "binding_energy_eV": {"r²SCAN": 399.65, "RPBE": 399.59, "PBEsol": 399.69}, "shifts": [{"from": "the substrate's own line", "eV": {"r²SCAN": 1.23, "RPBE": 1.14, "PBEsol": 1.06}, "initial-state_part_in_r²SCAN_eV": 0.22, "final-state_part_in_r²SCAN_eV": 1.01}, {"from": "free ZrCp(NMe2)3's N bonded to 2 C and Zr (the mean of 3 such atoms, at 402.79 eV in r²SCAN, which lie from 402.59 to 402.92)", "eV": {"RPBE": 0.03, "PBEsol": 0.19}, "initial-state_part_in_r²SCAN_eV": 2.14, "final-state_part_in_r²SCAN_eV": -2.0}], "in_r²SCAN": {"bader_charge_without_and_with_the_hole_e": [-1.29, -1.22], "species'_gain_of_bader_electrons_with_the_hole": 0.71, "correction_for_the_hole's_images_already_included_eV": 0.0}}, {"line": "C 1s", "atom": "C4", "which_is": "C in ZrCp(NMe2)3, bonded to 3 H and N", "atoms_like_it_with_itself": 6, "bond_lengths_ang": {"H": [1.09, 1.1, 1.1], "N": [1.47]}, "height_over_the_clean_face's_outermost_heavy_atom_ang": 2.2, "binding_energy_eV": {"r²SCAN": 286.14, "RPBE": 286.02, "PBEsol": 285.92}, "shifts": [{"from": "free ZrCp(NMe2)3's C bonded to 3 H and N", "eV": {"r²SCAN": -1.39, "RPBE": -1.53, "PBEsol": -1.39}, "initial-state_part_in_r²SCAN_eV": 0.95, "final-state_part_in_r²SCAN_eV": -2.34}], "in_r²SCAN": {"bader_charge_without_and_with_the_hole_e": [0.36, -0.81], "species'_gain_of_bader_electrons_with_the_hole": 0.62, "range_of_the_like_atoms'_initial-state_shifts_from_this_one_eV": [-0.11, 0.37], "correction_for_the_hole's_images_already_included_eV": -0.01}}, {"line": "C 1s", "atom": "C5", "which_is": "C in ZrCp(NMe2)3, bonded to H, 2 C and Zr", "atoms_like_it_with_itself": 5, "bond_lengths_ang": {"H": [1.08], "C": [1.41, 1.41], "Zr": [2.7]}, "height_over_the_clean_face's_outermost_heavy_atom_ang": 4.7, "doubt": "With a hole in every cell the work function is under 2 eV, so the species probably draws too many electrons. In one such test, putting the holes twice as far apart cut those by 30%, and the line by 0.11 eV. The hole draws much of an electron from the slab, although it lies over 4 Å above the surface. That state may be weak in a spectrum, whose main line would then lie higher.", "binding_energy_eV": {"r²SCAN": 285.4, "RPBE": 285.28, "PBEsol": 285.36}, "shifts": [{"from": "free ZrCp(NMe2)3's C bonded to H, 2 C and Zr", "eV": {"r²SCAN": -1.16, "RPBE": -1.27, "PBEsol": -1.05}, "initial-state_part_in_r²SCAN_eV": 0.88, "final-state_part_in_r²SCAN_eV": -2.04}], "in_r²SCAN": {"bader_charge_without_and_with_the_hole_e": [-0.15, -1.31], "species'_gain_of_bader_electrons_with_the_hole": 0.92, "correction_for_the_hole's_images_already_included_eV": -0.02}}, {"line": "Ta 4f7/2", "atom": "Ta6", "which_is": "surface Ta bonded to 5 N, and to N of the species", "atoms_like_it_with_itself": 3, "bond_lengths_ang": {"N": [2.2, 2.23, 2.26, 2.3, 2.32], "species N": [2.31]}, "height_over_the_clean_face's_outermost_heavy_atom_ang": -0.5, "binding_energy_eV": {"r²SCAN": 23.95, "RPBE": 23.79, "PBEsol": 23.75}, "shifts": [{"from": "the substrate's own line", "eV": {"r²SCAN": -0.08, "RPBE": -0.13}, "initial-state_part_in_r²SCAN_eV": -0.18, "final-state_part_in_r²SCAN_eV": 0.1}], "in_r²SCAN": {"bader_charge_without_and_with_the_hole_e": [1.86, 1.34], "range_of_the_like_atoms'_initial-state_shifts_from_this_one_eV": [-0.12, 0.05], "correction_for_the_hole's_images_already_included_eV": 0.0}}, {"line": "N 1s", "atom": "N7", "which_is": "surface N bonded to 4 Ta, and to Zr of the species", "atoms_like_it_with_itself": 1, "bond_lengths_ang": {"Ta": [2.11, 2.2, 2.21, 2.39], "species Zr": [2.11]}, "height_over_the_clean_face's_outermost_heavy_atom_ang": 0.3, "binding_energy_eV": {"r²SCAN": 397.76, "RPBE": 397.79, "PBEsol": 397.97}, "shifts": [{"from": "the substrate's own line", "eV": {"r²SCAN": -0.66, "RPBE": -0.66, "PBEsol": -0.67}, "initial-state_part_in_r²SCAN_eV": -0.73, "final-state_part_in_r²SCAN_eV": 0.07}], "in_r²SCAN": {"bader_charge_without_and_with_the_hole_e": [-1.66, -1.41], "correction_for_the_hole's_images_already_included_eV": 0.0}}], "agreement_of_the_functionals": {"shifts_whose_sign_they_agree_on": 7, "shifts_whose_sign_they_disagree_on": 0, "other_shifts_within_0.1_eV_of_zero_in_one_or_more": 2, "their_mean_span": "0.16 eV, or 19% of the shifts' mean size"}, "clean_face's_top_atoms'_binding_energies_in_r²SCAN_eV": ["N bonded to 5 Ta, 0.0 Å deep: 397.65", "Ta bonded to 5 N, 0.7 Å deep: 23.85", "N bonded to 5 Ta, 0.6 Å deep: 397.33"], "structure": {"about": "In Å, with z along the outward normal. The atoms with lines are numbered, and the rest of the species and the slab's nearest atoms follow.", "cell_ang": [[12.409, 0.0, 0.0], [0.0, 12.409, 0.0], [0.0, 0.0, 20.0]], "atoms": ["Zr1 0.00 0.00 0.00", "N2 -1.21 2.00 -0.52", "N3 -1.47 -1.52 -0.57", "C4 3.16 -0.07 -0.07", "C5 -1.13 -0.32 2.43", "Ta6 -1.07 1.81 -2.81", "N7 0.48 0.49 -2.00", "C -0.68 1.01 2.32", "C 0.74 0.99 2.23", "C 1.14 -0.36 2.32", "C 0.00 -1.17 2.42", "H -2.16 -0.62 2.54", "H -1.30 1.88 2.35", "H 1.39 1.85 2.18", "H 2.16 -0.71 2.35", "H -0.01 -2.24 2.51", "C -0.49 3.17 0.00", "C -2.60 2.17 -0.08", "H -0.86 4.11 -0.45", "H -0.62 3.28 1.08", "H 0.58 3.11 -0.22", "H -2.94 3.20 -0.28", "H -2.74 1.98 0.99", "H -3.27 1.50 -0.62", "C -1.14 -2.88 -0.11", "C -2.87 -1.30 -0.19", "H -1.74 -3.62 -0.68", "H -0.09 -3.11 -0.25", "H -1.41 -3.01 0.94", "H -3.21 -0.31 -0.46", "H -3.52 -2.05 -0.69", "H -3.02 -1.45 0.88", "N 2.10 -1.00 -0.49", "C 2.47 -2.31 0.06", "H 4.12 -0.31 -0.55", "H 3.32 -0.08 1.01", "H 2.93 0.96 -0.37", "H 3.50 -2.57 -0.22", "H 2.40 -2.34 1.16", "H 1.82 -3.10 -0.34", "Ta 1.82 1.79 -2.98", "Ta 1.82 -1.09 -2.77", "N 0.43 3.46 -2.72", "N -2.78 0.34 -2.85", "N -1.21 1.68 -5.10", "Ta -1.06 -1.15 -2.81", "N -2.71 3.45 -2.88", "N -2.70 -2.77 -2.92", "N 0.46 9.60 -2.69", "N 3.49 0.36 -2.91", "Ta -1.03 7.99 -2.99", "Ta -4.41 -1.29 -2.99", "N -8.91 -2.76 -2.87", "Ta -4.42 1.98 -2.98", "Ta -1.03 5.10 -2.97", "Ta -7.24 -1.34 -2.97", "N -5.80 -2.77 -2.26", "Ta 0.44 0.31 -4.91", "Ta 1.83 7.94 -2.97", "Ta 0.20 3.41 -5.00", "Ta -2.49 3.43 -5.03", "Ta -2.91 0.35 -5.03", "N 0.39 6.54 -2.23", "N -2.76 6.55 -2.84"]}, "run_times": ["the ground state of a slab in VASP, in PBEsol and then RPBE and then r²SCAN (134 atoms): 3,533 s on 16 vCPUs (Intel Xeon).", "a core hole of a slab in VASP, in PBEsol and then RPBE and then r²SCAN, 7 runs (134 atoms): 2,944 to 5,481 s each on 16 vCPUs (AMD EPYC, Intel Xeon)."]}